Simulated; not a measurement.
{"formula": "Rb2ZnI4", "space_group": "P2_1/m", "property": "Bader charges", "method": {"name": "r²SCAN+rVV10, with Bader's analysis of the density", "program": "our DFT code", "known_error": "In our tests on over 100 crystals, our DFT code's and VASP's mean charges of an element differed by 0.01 e in the median, and by about 0.3 e at most, in perchlorates, where our DFT code's match a calculation with all the electrons."}, "notes": ["A Bader charge is not an oxidation state: in a salt it's usually smaller, and in an alloy it also counts how the atoms share the space.", "Our own script averages the atoms' charges, and gives any maximum of the density on a bond between two like atoms of a non-metal or metalloid to those atoms.", "The values leave out spin–orbit coupling.", "The remaining notes are on the crystal's structure and ground state.", "The gap of a halide in r²SCAN+rVV10 is typically 25 to 35% too narrow, by our tests.", "With spin–orbit coupling a gap in r²SCAN+rVV10 is usually too narrow, so it needn't be nearer the real one than the gap without."], "structure": {"cell": {"a": 7.567, "b": 8.058, "c": 10.287, "beta": 109.81}, "sites": [["Rb", "2e", 0.1942, 0.25, 0.0376], ["Rb", "2e", 0.2967, 0.25, 0.5869], ["Zn", "2e", 0.8037, 0.25, 0.2163], ["I", "2e", 0.5798, 0.25, 0.3596], ["I", "2e", 0.6308, 0.25, 0.9472], ["I", "4f", 0.0256, 0.5066, 0.2799]], "relaxed_in": "r²SCAN+rVV10", "starting_structure": "a calculated one from the Materials Project"}, "values": {"mean_charges_e": {"Rb": 0.84, "Zn": 0.8, "I": -0.62}, "mean_basin_volumes_Å3": {"Rb": 30.4, "Zn": 15.2, "I": 54.3}}, "ground_state": {"method": "r²SCAN+rVV10", "program": "our DFT code", "energy_above_hull_meV_per_atom": 0, "magnetic_order": "none"}, "run_times": {"this_property": ["Our DFT code, r²SCAN+rVV10 single point with Bader charges (14 atoms, 72 k-points): 22 s on 16 vCPUs (AMD EPYC)."]}}